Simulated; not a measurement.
{"formula": "NaLaFeO4", "space_group": "I4mm", "property": "magnetic ground state among collinear orders", "method": {"name": "r²SCAN+U (U = 2.5 eV on Fe)", "program": "dft", "known_error": "On oxides and halides with a U in our tests, it told rightly whether a magnet has a net moment or is an antiferromagnet in 158 of 184, missed measured ordered moments by 0.3 μB on average, and gave an order to 10 of 11 that really have none. Its competing phases and elements may have used any of our builds. Put on one zero, their energies agreed within 0.13 meV per atom in nine of ten, but about one magnetic run in fifty ended in another state."}, "notes": ["The moments are spins alone, and a site's is that within a sphere whose radius is about 0.4 of its atom's shortest bond.", "A label such as O1 counts that element's sites, in the structure's order.", "The polarisation is averaged over about 0.1 eV."], "caution": "Some of these results are doubtful; see the notes after them.", "values": {"magnetic_order": "ferromagnetic", "kind_of_order_is_decided_in_this_method": false, "net_moment_μB_per_formula_unit": 4.0, "magnetisation_T": 0.53, "site_moments_μB": {"Fe": 3.4, "O1": 0.08, "O2": -0.05, "O3": 0.08}, "spin_polarisation_at_fermi_level_percent": 100, "whole_band_gap_of_the_insulating_spin_eV": 1.72, "list_of_orders": [{"order": "parallel spins", "energy_meV_per_magnetic_atom": 0}, {"order": "spins opposed in none of the Fe–Fe pairs at 3.82 Å and all at 6.58 Å", "energy_meV_per_magnetic_atom": 2.3}, {"order": "spins opposed in 1/4 of the Fe–Fe pairs at 3.82 Å and 1/4 at 6.58 Å", "energy_meV_per_magnetic_atom": 9.0}, {"order": "spins opposed in half of the Fe–Fe pairs at 3.82 Å and half at 6.58 Å", "energy_meV_per_magnetic_atom": 126}, {"order": "spins opposed in all of the Fe–Fe pairs at 3.82 Å and half at 6.58 Å", "energy_meV_per_magnetic_atom": 201}]}, "structure": {"cell": {"a": 3.821, "c": 11.99}, "sites": [["Na", "2a", 0, 0, 0], ["La", "2a", 0, 0, 0.2879], ["Fe", "2a", 0, 0, 0.6322], ["O", "2a", 0, 0, 0.4787], ["O", "2a", 0, 0, 0.8021], ["O", "4b", 0, 0.5, 0.1465]], "relaxed_in": "r²SCAN+U (U = 2.5 eV on Fe)", "starting_structure": "a calculated one from the Alexandria database"}, "ground_state": {"method": "r²SCAN+U", "program": "dft", "energy_above_hull_meV_per_atom": 52}, "notes_on_the_results": {"notes": ["By their coarse meshes of k-points, the list's energies can be several meV off.", "The magnetic order is undecided, since the lowest states are too close to rank with confidence. One of them has opposed spins and no net moment, and the values are for another. The pairs that O bridges at over 140° are Fe–O–Fe at 3.82 Å (170°).", "This is the lowest state found from six collinear starts. The list's distances and energies, per Fe, are from rougher runs with fewer k-points, on the structure relaxed from parallel spins. With the two compared states relaxed and with the full k-points, the best other state lies 2.0 meV per Fe higher. The list leaves out the state without moments, which lies at +2588.", "The Fe ions lie on a symmetry axis and, by a rough count from the net moment, may have their d level partly filled, and no run started from a Jahn–Teller distortion that alternates from ion to ion. So r²SCAN+U could have missed a gap that needs such a distortion, or an order of the orbitals or charges.", "The electrons with a U may settle in several states, and this is the lowest that a search found in this cell.", "It is a half-metal, with its gap in the minority spin.", "The crystal comes out as a metal with its U, which suits insulators: a U favours moments, and an order of charges or orbitals that would open a gap can be missed."]}}